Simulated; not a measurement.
{"formula": "YPd3", "space_group": "Pm-3m", "property": "phonon-limited electrical resistivity", "method": {"name": "Harmonic phonons and their coupling to the electrons by linear response in r²SCAN, without spin–orbit coupling, and then the Boltzmann equation, whose result our own script scales to the converged plasma energy", "program": "dft", "known_error": "In our tests it gave 0.35 to 1.6 times the measured resistivities of 37 compounds, and typically 0.85 times."}, "notes": ["The mesh of phonons stands for a supercell 12 Å wide. The electrons' smearing of 0.4 eV, with which the phonons were calculated, can hide a weak charge-density wave. For the sums over the Fermi surface, the phonons and their coupling were interpolated onto a much denser mesh.", "The wire is a square one along an edge of the cubic cell, whose walls scatter every electron diffusely. Wires in other directions may differ: in our two tests on cubic metals, they gave up to 7% more in NiAl, and about twice as much in ReO₃.", "In our tests on 20 superconductors, λ in r²SCAN was typically 1.5 times the value inferred from experiment."], "caution": "Some of these results are doubtful; see the notes after them.", "values": {"resistivity_300K_microohm_cm": 6.8, "resistivity_rise_300K_percent_per_K": 0.35, "resistivity_77K_microohm_cm": 1.2, "resistivity_of_8nm_wire_along_best_of_three_axes_300K_microohm_cm": 19, "current_weighted_mean_free_path_300K_nm": 26, "drude_lifetime_300K_fs": 32, "electronic_thermal_conductivity_by_wiedemann_franz_300K_W_per_m_K": 110, "plasma_energy_eV": 4.7, "root_mean_square_fermi_speed_1e6_m_per_s": 0.74, "states_of_both_spins_at_fermi_level_per_eV_per_atom": 0.27, "electron_phonon_coupling_lambda": 0.11, "transport_electron_phonon_coupling": 0.13, "phonon_energy_below_which_half_of_the_transport_coupling_lies_meV": 14, "phonon_energy_below_which_half_of_the_resistivity_at_77K_lies_meV": 13}, "structure": {"cell": {"a": 4.095}, "sites": [["Y", "1a", 0, 0, 0], ["Pd", "3c", 0, 0.5, 0.5]], "relaxed_in": "r²SCAN", "starting_structure": "a measured one from the Crystallography Open Database"}, "ground_state": {"method": "r²SCAN", "program": "dft", "energy_above_hull_meV_per_atom": 0, "magnetic_order": "none"}, "notes_on_the_results": {"notes": ["The density of states is averaged over much less than 0.1 eV, and a mean over that range differs from it.", "In μΩ cm, the resistivity is 1207 times the transport coupling, λ_tr, over the square of the plasma energy in eV, times 0.97 for how fully 300 K excites the phonons, and times 0.99 for the rest: the current favours the states that scatter least, and the bands change within kT of the Fermi level. The rise with temperature and the value at 77 K are by Ziman's formula, which at 77 K lay 10 to 80% above the full Boltzmann equation in our tests.", "The mean free path isn't scaled to the converged plasma energy, and its convergence with the mesh for the Fermi surface wasn't checked. With an eighth of the points on the mesh for the Fermi surface, the resistivity comes out within 1%, and the wire's differs by under 1%. The full mesh's density of states is within 3% of the converged one. The phonons' own mesh wasn't refined. The phonons were calculated directly at none of the wavevectors that would double the primitive cell, so an instability there could be missed."]}, "run_times": {"this_property": ["r²SCAN single point (4 atoms, 128 k-points): 5 s on 4 vCPUs (AMD EPYC).", "r²SCAN relaxation, 2 runs (4 atoms, 4 steps): 6 s (9×9×9 k-mesh) and 12 s (3,456 k-points) on 4 vCPUs (AMD EPYC).", "r²SCAN DFPT electron–phonon coupling with its ground state, Boltzmann resistivity and Eliashberg equations (4 atoms, 9×9×9 k-mesh, 3×3×3 q-mesh, 24×24×24 fine k- and q-mesh): 3.1 min on 16 vCPUs (Intel Xeon).", "Together these used 51 vCPU-minutes."]}}